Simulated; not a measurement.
{"formula": "BaAg2S2", "space_group": "P-3m1", "property": "effective masses", "method": {"name": "r²SCAN without spin–orbit coupling or phonons, as the bare bands' conductivity masses, averaged over each edge's carriers at 300 K", "program": "The DFT code and BoltzTraP2 26.3.1", "known_error": "In our tests against HSE06 with spin–orbit coupling, r²SCAN's mean masses were 8% off for the electrons of 12 semiconductors and 13% off for the holes of nine, which were mostly too light."}, "notes": ["A carrier's mass is the harmonic mean over directions.", "The distance to the next band is the least at one k-point, among the states within 0.1 eV of the edge.", "Spin–orbit coupling splits a degenerate valence top, and can make the holes' density-of-states mass lighter.", "The remaining notes are on the crystal's structure and ground state.", "A real form can lie above another if it is made at high pressure or temperature. DFT can also misrank two forms, as r²SCAN puts rutile above anatase, and hcp Co above bcc.", "r²SCAN puts Cu's and Ag's filled d levels too high, so such a compound's gap is typically 0.6 to 1.1 eV too narrow, and can close."], "caution": "The crystal's structure or ground state is in some doubt; see the notes after the results.", "values": {"electron_mass_mₑ": 0.23, "electron_masses_by_direction_mₑ": {"in the ab plane": 0.22, "along c": 0.25}, "electron_density_of_states_mass_mₑ": 0.22, "effective_density_of_conduction_states_at_300_K_per_cm3": 2.5e+18, "conduction_bottom_at": "Γ", "distance_to_the_next_conduction_band_eV": 1.63, "hole_mass_mₑ": 0.86, "hole_masses_by_direction_mₑ": {"in the ab plane": 0.74, "along c": 1.3}, "hole_density_of_states_mass_mₑ": 1.6, "effective_density_of_valence_states_at_300_K_per_cm3": 5.1e+19, "valence_top_at": "Γ", "distance_to_the_next_valence_band_eV": 0.0}, "structure": {"cell": {"a": 4.385, "c": 7.239}, "sites": [["Ag", "2d", "1/3", "2/3", 0.3761], ["Ba", "1a", 0, 0, 0], ["S", "2d", "1/3", "2/3", 0.7441]], "relaxed_in": "r²SCAN", "starting_structure": "a measured one from the Crystallography Open Database"}, "ground_state": {"method": "r²SCAN", "program": "dft", "energy_above_hull_meV_per_atom": 26, "magnetic_order": "none"}, "notes_on_the_results": {"notes": ["Two bands meet at the valence top.", "The remaining notes are on the crystal's structure and ground state.", "The crystal lies 26 meV per atom above another structure of this formula, one from our own calculations in space group R-3."]}, "run_times": {"this_property": ["r²SCAN single point with band energies, 7 runs (5 atoms, 108 k-points): from 3 s (bands at 1 k-point) to 14 s (bands at 320 k-points) on 4 vCPUs (AMD EPYC), summing to 58 s.", "BoltzTraP2, band interpolation and Boltzmann transport (5 atoms, 4 bands, 655 irreducible k-points): 28 s on 4 vCPUs (Intel Xeon).", "Together these used 5.7 vCPU-minutes."]}}